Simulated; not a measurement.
{"formula": "BeHCl", "space_group": "Cmc2_1", "property": "relaxed structure and formation energy", "method": {"name": "r²SCAN+rVV10", "program": "dft", "known_error": "On layered crystals in our tests, it missed measured formation enthalpies by 0.08 eV per atom and volumes by 1.9% on average. Its competing phases and elements may have used any of our builds. Put on one zero, their energies agreed within 0.13 meV per atom in nine of ten, but about one magnetic run in fifty ended in another state."}, "notes": ["A learned potential took the relaxation's first steps, and DFT finished it. No distortion of lower symmetry was looked for, except any that an order of spins or orbitals brings, so the crystal may be unstable against one.", "The hull is built from a list of measured and predicted phases of these elements, in the same method. Most of those were relaxed by a learned potential and then loosely by DFT, which in a few left the potential's cell as it was.", "The formation energy leaves out zero-point energy, which matters with so much hydrogen.", "The formation energy is relative to hcp Be, H₂ molecules and Cl₂ molecules.", "Our list of phases has no other structure of this formula, so none was compared.", "The gap in r²SCAN+rVV10 is typically 20 to 30% too narrow, by our tests."], "values": {"formation_energy_eV_per_atom": -0.901, "energy_above_hull_meV_per_atom": 0, "cohesive_energy_eV_per_atom": 3.41, "band_gap_eV": 6.05, "gap_is_direct": false, "least_direct_gap_eV": 6.31, "density_g_per_cm3": 1.78, "volume_Å3_per_atom": 14.18, "magnetic_order": "none", "dimensions_of_bonding": 2, "is_polar": true, "nearest_neighbours_Å": {"Be–H": 1.42, "Be–Cl": 2.02}, "neighbours": {"Be": "2 H at 1.42 and 1.43 Å (107° apart) and 2 Cl at 2.02 Å (Cl–Be–Cl 108°) [BeH₂Cl₂ tetrahedron, angles 107 to 113°]", "H": "2 Be at 1.42 and 1.43 Å (127° apart)", "Cl": "2 Be at 2.02 Å (108° apart)"}, "shortest_distances_of_other_pairs_Å": {"Be–Be": 2.55}, "lowest_mixture_of_other_formulas": [{"formula": "BeCl2", "space_group": "I4_1/acd", "share_of_atoms": 0.5, "formation_energy_eV_per_atom": -1.707, "structure_is_from": "the Materials Project"}, {"formula": "BeH2", "space_group": "Ibam", "share_of_atoms": 0.5, "formation_energy_eV_per_atom": -0.096, "structure_is_from": "the Materials Project"}], "energy_above_that_mixture_meV_per_atom": 0}, "structure": {"cell": {"a": 3.264, "b": 12.705, "c": 4.104}, "sites": [["Be", "4a", 0, 0.0597, 0], ["H", "4a", 0, 0.0403, 0.3434], ["Cl", "4a", 0, 0.3525, 0.3955]], "relaxed_in": "r²SCAN+rVV10", "before_relaxation": {"source": "a calculated one from the Alexandria database", "space_group": "Cmc2_1", "cell": {"a": 3.265, "b": 13.926, "c": 4.179}, "sites": [["Be", "4a", 0, 0.0548, 0], ["H", "4a", 0, 0.0357, 0.3388], ["Cl", "4a", 0, 0.3637, 0.406]]}}, "notes_on_the_results": {"notes": ["Through its 2 H and 2 Cl, Be shares corners with 4 Be (Be–H/Cl–Be 108 to 127°).", "The strongest bonds, judged by their lengths, form layers, and the shortest contact between those is Cl–Cl at 3.70 Å.", "No moments survive from a start with parallel spins.", "The band gap is indirect, from a point near k = (0, 0, 0.42) to Γ. The least direct gap lies at a point near k = (0, 1, 0.12). Here k is in the reciprocal axes of the conventional cell."]}, "run_times": {"relaxation_and_ground_state": ["The learned potential PET-MAD, first guess at the structure, which DFT may not use (6 atoms): 11 s on 4 vCPUs (Intel Xeon).", "r²SCAN+rVV10 single point (6 atoms, 144 k-points, spin-polarised): 4 s on 4 vCPUs (Intel Xeon 6975P-C).", "r²SCAN+rVV10 relaxation, 2 runs (6 atoms): 6 s (450 k-points, 2 steps) and 8 s (144 k-points, 8 steps) on 4 vCPUs.", "r²SCAN+rVV10 single point with band energies, 3 runs (6 atoms, 144 k-points): from 4 s (bands at 18 k-points) to 5 s (bands at 126 k-points) on 4 vCPUs, summing to 13 s.", "Together these used 2.8 vCPU-minutes."]}}